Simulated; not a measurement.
{"material": "amorphous SiO₂/largely crystalline HfO₂ with an oxide layer of 75% P and 25% Sr", "family": "dipole layers between amorphous silica and largely crystalline hafnia", "design": {"dopant": "Sr", "codopant": "P", "share": 75}, "added_cations_1e14_per_cm2": {"P": 5.44, "Sr": 1.81}, "method": "Learned potentials made this structure. NEP89 quenched the two films, and PET-MAD relaxed them, and then, with every mass set to 25 u, melted the middle of the stack at 5000 K, held it at 3200 K for 4.5 ps, cooled it to 1400 K in 9 ps and then to 100 K, and relaxed it. r²SCAN at 500 eV (PAW, Γ point, dipole correction) then relaxed it for up to 12 steps, towards 0.12 eV/Å. Atoms tagged 0 stayed where the potentials put them, and those tagged 2 moved as one body. The undoped stacks' and crystalline oxides' values were calculated beforehand in the DFT code, with the same PAW files. A threshold shift is the vacuum step of a blank, which is the same stack with a layer of HfO₂, less this stack's. In trials with P alone, no chain of bonds joined the silica to the hafnia in 3 of 16 cells. The shift of such a cell is that of two separate faces with the oxide between them, and not of a bonded gate stack.", "check_against_measurements": "This method missed its check: for six elements, differences between mean shifts were 0.32 V off, where 0.25 was allowed and predicting no change gives 0.44. That supports a large change's direction, and not its size. The other quantities are unchecked. No measured shift was compared for P. Measured with Sr alone, in other stacks: the most negative of five caps of unknown dose (Kirsch et al., Applied Physics Letters, 2008), whose shifts were 0.25 to 0.6 V in size (Sivasubramani et al., VLSI Symposium 2007).", "limits": "There is no silicon channel, gate metal or fixed charge, and the layer was put at the interface by hand. The potentials have no explicit long-range electrostatics. PET-MAD's energies favour large dipoles more than r²SCAN's do, so it probably exaggerates differences between layers. The slab's free faces can set its gap. The melt's height is fixed by an assumed volume for each oxide, which the added thickness mostly repeats.", "note": "This is one small glass. Its step scatters from glass to glass by 0.6 to 1.2 V, depending on the layer, so only the mean of many is a prediction. A state's shares are as the DFT code divides it among the atoms, and another division would give other shares.", "zero_of_the_shifts": "The blank only adds HfO₂ to HfO₂, which should shift nothing, yet its vacuum step lies 0.26 ± 0.05 V from that of the stack with no layer, for an unknown cause. So the zero of these shifts is unsure by about that much, and those from the blank were mostly more negative than the measured ones.", "threshold_shift_of_all_cells_V": {"mean": -0.526, "standard_error": 0.096, "cells": 126, "mean_from_the_stack_with_no_layer": -0.262}, "r2SCAN": {"vacuum_step_hafnia_less_silica_eV": -0.459, "slab_gap_eV": 4.377, "highest_filled_state_shares": {"Si": 0.0, "O": 0.94, "Hf": 0.06, "P": 0.0, "Sr": 0.0}, "lowest_empty_state_shares": {"Si": 0.0, "O": 0.4, "Hf": 0.6, "P": 0.0, "Sr": 0.0}, "threshold_shift_V": -0.788, "largest_force_left_eV_per_angstrom": 0.11, "dopants": {"P": {"effective_coordination_number": 3.89, "oxygen_bond_angstrom": 1.537, "share_of_its_oxygens_on_Si": 0.12, "share_of_its_oxygens_on_Hf": 0.67}, "Sr": {"effective_coordination_number": 4.29, "oxygen_bond_angstrom": 2.464, "share_of_its_oxygens_on_Si": 0.12, "share_of_its_oxygens_on_Hf": 0.25}}, "Si_O_Si_bridges": 46, "oxygens_on_one_Si": 4, "O_O_bonds": 0}, "structure_from_the_learned_potentials": {"cell_angstrom": [10.5, 10.5, 30.0], "elements": "Si O O O O O O Si O Si O O Si O Si Si O O O O O O O Si O Si Si Si O Si O O Si O Si O O O Si Si O O O O O O Si Si O O O O O O Si Si O O O O O Si Si O O O O Si O Si O Si Hf O O Hf O O Hf Hf Hf O O Hf O O Hf O O O O O O Hf Hf O O Hf O O O O O O O O Hf O O Hf O O Hf Hf O O Hf O O O O O O Hf O Hf O O O Hf O O O Hf Hf Hf Hf O O O O O Hf Hf O O O O P P O P O O P O P O P O O O Sr O O O Sr O O", "tags": "1110101010101110100110010101011000111110100101100001110011010011010000012111122211122211212122121112111211122212212212112221211112122121212122221111111111111111111111111", "positions_angstrom": [[7.339, 4.203, 11.999], [2.937, 9.857, 11.225], [1.282, 4.433, 11.474], [4.388, 4.452, 6.142], [2.174, 7.078, 11.296], [7.135, 4.186, 6.075], [2.066, 1.801, 11.878], [8.097, 5.47, 6.451], [6.564, 2.799, 12.132], [2.338, 1.19, 5.886], [6.393, 1.425, 9.872], [5.652, 2.505, 7.519], [5.879, 7.587, 9.655], [7.225, 6.696, 9.759], [9.478, 3.003, 13.672], [0.326, 8.301, 8.511], [10.17, 6.539, 11.72], [5.387, 7.601, 8.12], [7.51, 8.94, 7.053], [6.945, 0.167, 12.162], [4.095, 6.191, 13.173], [2.685, 3.723, 7.854], [7.8, 0.941, 7.644], [0.922, 2.838, 11.298], [9.202, 10.196, 5.498], [6.154, 1.405, 11.482], [0.176, 9.542, 5.829], [1.174, 5.958, 11.968], [9.549, 5.746, 5.75], [3.22, 0.976, 11.088], [0.116, 3.392, 14.669], [5.148, 8.707, 5.858], [6.307, 1.23, 8.291], [0.181, 9.492, 7.443], [1.918, 8.649, 10.903], [6.379, 5.461, 12.315], [8.419, 8.541, 11.962], [4.828, 6.906, 10.698], [7.366, 5.203, 9.17], [5.132, 10.328, 6.114], [8.521, 4.207, 13.086], [1.743, 5.409, 5.914], [5.978, 4.854, 8.356], [9.658, 8.17, 9.627], [0.517, 6.892, 7.721], [3.36, 1.614, 9.59], [5.333, 6.672, 12.24], [0.481, 6.482, 6.147], [0.49, 7.967, 5.361], [2.345, 2.781, 5.429], [3.814, 0.568, 5.569], [6.326, 9.012, 10.291], [1.694, 8.657, 9.31], [10.111, 2.449, 12.185], [2.765, 4.144, 6.284], [6.256, 7.944, 6.789], [7.782, 4.271, 10.416], [5.979, 8.091, 12.721], [8.501, 5.274, 8.026], [4.604, 1.182, 11.837], [6.557, 0.323, 5.451], [7.849, 10.387, 6.382], [6.908, 9.098, 11.828], [0.516, 9.012, 11.706], [1.267, 0.123, 5.257], [1.004, 2.609, 9.655], [5.297, 0.058, 7.74], [2.272, 2.344, 8.6], [1.971, 1.234, 7.47], [5.749, 4.013, 6.965], [7.004, 6.656, 6.17], [9.748, 8.05, 11.253], [10.018, 2.307, 24.308], [4.765, 6.372, 18.711], [7.113, 3.99, 21.069], [0.64, 5.932, 20.562], [9.283, 9.316, 19.089], [3.62, 4.056, 24.735], [2.178, 7.555, 23.213], [4.769, 5.804, 24.301], [5.605, 6.271, 20.442], [4.162, 0.62, 17.633], [1.721, 9.62, 18.879], [10.016, 5.806, 24.316], [6.018, 5.805, 22.716], [6.06, 0.554, 24.682], [0.389, 2.172, 20.603], [10.018, 3.996, 20.888], [8.869, 7.558, 24.743], [0.612, 7.508, 18.783], [8.872, 0.563, 24.743], [1.891, 0.512, 21.077], [8.87, 4.055, 24.738], [4.767, 9.302, 24.306], [0.468, 9.162, 20.607], [0.768, 9.3, 22.731], [2.517, 1.203, 15.778], [8.448, 3.963, 19.482], [9.86, 0.23, 15.308], [0.811, 4.058, 24.681], [4.631, 7.93, 20.795], [5.345, 8.514, 16.402], [1.523, 2.064, 18.931], [3.296, 9.303, 22.919], [9.818, 7.473, 20.98], [4.614, 0.546, 20.515], [2.93, 0.762, 19.325], [8.547, 2.308, 22.919], [0.812, 0.556, 24.681], [7.433, 7.557, 23.209], [6.924, 2.337, 19.101], [3.62, 7.554, 24.733], [10.019, 9.306, 24.318], [8.69, 7.425, 19.229], [8.546, 9.309, 22.932], [3.292, 5.805, 22.918], [6.09, 10.272, 16.685], [0.775, 2.306, 22.725], [9.475, 2.289, 19.032], [7.158, 0.628, 21.043], [0.766, 5.809, 22.729], [3.299, 2.304, 22.924], [6.061, 4.061, 24.681], [8.313, 0.632, 19.226], [3.621, 0.553, 24.737], [5.838, 9.431, 20.605], [4.436, 4.587, 20.753], [3.85, 2.72, 19.59], [9.657, 5.631, 19.182], [7.434, 0.558, 23.215], [1.824, 7.548, 21.118], [8.545, 5.808, 22.928], [6.06, 7.551, 24.677], [4.468, 6.856, 16.892], [7.431, 4.058, 23.209], [5.758, 2.362, 20.633], [4.767, 2.305, 24.314], [9.828, 0.472, 20.778], [6.021, 2.311, 22.731], [7.203, 7.687, 20.72], [0.81, 7.557, 24.691], [6.021, 9.301, 22.724], [2.182, 4.054, 23.208], [2.184, 0.554, 23.21], [2.833, 7.796, 17.62], [6.152, 5.637, 16.518], [1.63, 5.953, 13.552], [8.24, 4.367, 17.306], [3.863, 1.616, 16.366], [2.924, 6.639, 14.123], [8.002, 0.944, 16.921], [3.182, 4.071, 19.998], [8.356, 1.971, 14.444], [2.079, 3.858, 21.091], [7.414, 5.64, 17.348], [0.801, 8.841, 16.601], [8.461, 0.709, 15.402], [7.12, 5.675, 18.977], [1.472, 8.4, 17.841], [3.201, 5.974, 15.47], [6.602, 9.874, 18.715], [3.797, 3.049, 16.798], [1.337, 3.42, 16.66], [7.345, 10.202, 15.03], [8.16, 6.983, 17.239], [2.806, 8.121, 14.138], [1.387, 10.022, 14.513], [5.09, 1.176, 15.54], [2.424, 4.93, 19.013]]}, "structure_after_r2SCAN": {"cell_angstrom": [10.5, 10.5, 30.0], "elements": "Si O O O O O O Si O Si O O Si O Si Si O O O O O O O Si O Si Si Si O Si O O Si O Si O O O Si Si O O O O O O Si Si O O O O O O Si Si O O O O O Si Si O O O O Si O Si O Si Hf O O Hf O O Hf Hf Hf O O Hf O O Hf O O O O O O Hf Hf O O Hf O O O O O O O O Hf O O Hf O O Hf Hf O O Hf O O O O O O Hf O Hf O O O Hf O O O Hf Hf Hf Hf O O O O O Hf Hf O O O O P P O P O O P O P O P O O O Sr O O O Sr O O", "tags": "1110101010101110100110010101011000111110100101100001110011010011010000012111122211122211212122121112111211122212212212112221211112122121212122221111111111111111111111111", "positions_angstrom": [[7.349, 4.252, 11.956], [2.971, 9.913, 11.163], [1.409, 4.496, 11.432], [4.388, 4.452, 6.142], [2.222, 7.11, 11.211], [7.135, 4.186, 6.075], [2.093, 1.838, 11.836], [8.097, 5.47, 6.451], [6.632, 2.825, 12.14], [2.338, 1.19, 5.886], [6.398, 1.446, 9.87], [5.652, 2.505, 7.519], [5.897, 7.616, 9.647], [7.23, 6.709, 9.745], [9.614, 3.243, 13.477], [0.326, 8.301, 8.511], [10.222, 6.574, 11.686], [5.387, 7.601, 8.12], [7.51, 8.94, 7.053], [6.964, 0.192, 12.147], [4.137, 6.292, 13.194], [2.685, 3.723, 7.854], [7.8, 0.941, 7.644], [0.992, 2.92, 11.236], [9.202, 10.196, 5.498], [6.189, 1.444, 11.488], [0.176, 9.542, 5.829], [1.231, 6.017, 11.922], [9.549, 5.746, 5.75], [3.267, 1.02, 11.049], [0.329, 3.689, 14.342], [5.148, 8.707, 5.858], [6.307, 1.23, 8.291], [0.181, 9.492, 7.443], [1.959, 8.687, 10.863], [6.339, 5.466, 12.261], [8.46, 8.576, 11.942], [4.835, 6.964, 10.687], [7.36, 5.217, 9.157], [5.132, 10.328, 6.114], [8.595, 4.405, 12.943], [1.743, 5.409, 5.914], [5.978, 4.854, 8.356], [9.66, 8.187, 9.617], [0.517, 6.892, 7.721], [3.396, 1.655, 9.562], [5.357, 6.72, 12.218], [0.481, 6.482, 6.147], [0.49, 7.967, 5.361], [2.345, 2.781, 5.429], [3.814, 0.568, 5.569], [6.37, 9.04, 10.264], [1.705, 8.687, 9.274], [10.132, 2.574, 12.017], [2.765, 4.144, 6.284], [6.256, 7.944, 6.789], [7.77, 4.27, 10.376], [6.033, 8.122, 12.696], [8.501, 5.274, 8.026], [4.629, 1.243, 11.83], [6.557, 0.323, 5.451], [7.849, 10.387, 6.382], [6.953, 9.13, 11.802], [0.557, 9.055, 11.654], [1.267, 0.123, 5.257], [1.019, 2.643, 9.617], [5.297, 0.058, 7.74], [2.272, 2.344, 8.6], [1.971, 1.234, 7.47], [5.749, 4.013, 6.965], [7.004, 6.656, 6.17], [9.788, 8.084, 11.24], [10.283, 3.108, 23.841], [5.06, 6.475, 18.324], [7.329, 4.885, 20.544], [0.938, 6.745, 20.096], [9.632, 10.116, 18.638], [3.885, 4.857, 24.268], [2.443, 8.356, 22.746], [5.034, 6.605, 23.834], [5.975, 6.858, 20.034], [4.493, 1.282, 17.193], [2.074, 10.389, 18.419], [10.281, 6.608, 23.85], [6.283, 6.606, 22.249], [6.325, 1.355, 24.215], [0.674, 2.978, 20.126], [10.274, 4.786, 20.418], [9.133, 8.359, 24.276], [0.956, 8.277, 18.394], [9.137, 1.364, 24.276], [2.181, 1.338, 20.591], [9.134, 4.856, 24.271], [5.032, 10.103, 23.84], [0.767, 9.97, 20.141], [1.033, 10.101, 22.264], [2.858, 1.741, 15.299], [8.745, 4.77, 19.0], [10.203, 0.604, 15.199], [1.076, 4.859, 24.214], [4.941, 8.535, 20.14], [5.51, 9.009, 16.188], [1.803, 2.857, 18.423], [3.561, 10.104, 22.452], [10.11, 8.304, 20.522], [4.891, 1.305, 20.012], [3.215, 1.576, 18.839], [8.812, 3.109, 22.452], [1.077, 1.358, 24.214], [7.698, 8.358, 22.743], [7.209, 3.11, 18.666], [3.885, 8.356, 24.267], [10.284, 10.107, 23.852], [8.953, 8.254, 18.827], [8.811, 10.11, 22.465], [3.557, 6.606, 22.451], [6.316, 10.717, 16.384], [1.04, 3.107, 22.259], [9.737, 3.067, 18.591], [7.4, 1.399, 20.593], [1.031, 6.61, 22.263], [3.564, 3.105, 22.458], [6.326, 4.862, 24.215], [8.601, 1.388, 18.842], [3.886, 1.354, 24.271], [6.042, 10.115, 20.182], [4.642, 5.289, 20.507], [4.149, 3.558, 19.055], [9.929, 6.465, 18.763], [7.699, 1.359, 22.748], [2.121, 8.363, 20.672], [8.81, 6.609, 22.462], [6.325, 8.352, 24.21], [4.688, 7.284, 16.651], [7.696, 4.859, 22.743], [6.02, 3.115, 20.165], [5.032, 3.106, 23.847], [10.111, 1.275, 20.353], [6.286, 3.112, 22.264], [7.492, 8.423, 20.39], [1.075, 8.358, 24.224], [6.286, 10.102, 22.258], [2.447, 4.856, 22.742], [2.448, 1.355, 22.744], [3.335, 8.405, 17.638], [6.523, 6.45, 16.033], [1.685, 6.117, 13.51], [8.564, 5.192, 16.866], [4.228, 2.151, 15.822], [2.943, 6.931, 13.985], [8.274, 1.468, 16.662], [3.46, 4.856, 19.598], [8.571, 2.193, 14.22], [2.337, 4.522, 20.641], [7.787, 6.499, 16.86], [1.532, 9.309, 16.149], [8.784, 1.022, 15.243], [7.465, 6.614, 18.482], [1.977, 9.052, 17.53], [3.168, 6.491, 15.436], [6.917, 10.437, 18.361], [4.222, 3.619, 16.12], [1.753, 4.076, 16.15], [7.729, 10.445, 14.916], [8.569, 7.806, 16.735], [2.844, 8.381, 13.712], [1.684, 10.522, 14.128], [5.42, 1.562, 15.041], [2.625, 5.746, 18.687]]}, "run_times": ["melt and quench of 2 cells with the learned potential PET-MAD, 64 runs (169 atoms): 3,320 to 8,867 s each on 4 vCPUs (AMD EPYC).", "r²SCAN relaxation, 127 runs (169 atoms): 142 to 1,340 s each on 16 vCPUs (AMD EPYC, Intel Xeon).", "HSE06 single point, 4 runs (169 atoms): 420 to 1,516 s each on 16 vCPUs (AMD EPYC, Intel Xeon)."]}